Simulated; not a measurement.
{"formula": "Ag2CdSiSeS3", "space_group": "Cm", "property": "Seebeck coefficient against doping and temperature", "of": {"carriers": "holes"}, "method": {"name": "Boltzmann equation at a constant relaxation time, on HSE06's bands with spin–orbit coupling, as our own script fitted them to its levels and r²SCAN's", "program": "The DFT code and BoltzTraP2 26.3.1"}, "notes": ["BoltzTraP2 interpolated the bands from 348 k-points that symmetry leaves distinct, and misses further points near the edges by about 1 meV.", "Each mass is that of one parabolic band with as many holes and the same conductivity or Seebeck coefficient.", "The values without an axis are for grains of all orientations side by side. In so low a symmetry the axes are the conductivity's principal ones, which are found anew at each doping and temperature.", "While one sign of carrier conducts, the coefficient depends on how the relaxation time changes with energy, and not on its length. The second set of values has scattering in proportion to the density of states, which in doped crystals missed measurements by more, nearly always falling short, and sometimes had the wrong sign.", "The highest power factor is sought among the dopings of 10¹⁷ to 10²¹ per cm³ that give the coefficient the carriers' own sign, and leave the Fermi level within 0.5 eV of the gap.", "Doping only moves the Fermi level in the static crystal's bands, which is crude at 10²¹ per cm³. Phonon drag and polarons are left out, and whether the crystal can be so doped or so heated isn't calculated.", "The remaining notes are on the crystal's structure and ground state.", "r²SCAN puts Cu's and Ag's filled d levels too high, so such a compound's gap is typically 0.6 to 1.1 eV too narrow, and can close."], "caution": "Some of these results are doubtful; see the notes after them.", "structure": {"cell": {"a": 8.005, "b": 7.876, "c": 7.055, "beta": 124.02}, "sites": [["Ag", "4b", 0, 0.2284, 0], ["Cd", "2a", 0.4811, 0, 0.4862], ["Si", "2a", 0.9773, 0, 0.4823], ["Se", "2a", 0.321, 0, 0.7285], ["S", "2a", 0.8676, 0, 0.6972], ["S", "4b", 0.3756, 0.2827, 0.2621]], "relaxed_in": "r²SCAN", "starting_structure": "a calculated one from the Open Quantum Materials Database"}, "values": {"net_doping_per_cm3": [1e+18, 1e+19, 1e+20, 1e+21], "seebeck_coefficient_microvolt_per_K": {"300 K": [590, 392, 198, 55], "600 K": [668, 469, 273, 104], "900 K": [718, 519, 322, 140]}, "seebeck_coefficient_with_scattering_by_density_of_states_microvolt_per_K": {"300 K": [549, 353, 170, 12], "600 K": [623, 425, 228, 47], "900 K": [664, 466, 269, 81]}, "seebeck_coefficient_by_axis_microvolt_per_K": {"best conducting": {"300 K": [593, 395, 201, 56], "600 K": [669, 471, 275, 99], "900 K": [713, 515, 317, 130]}, "second": {"300 K": [582, 384, 188, 36], "600 K": [650, 452, 256, 93], "900 K": [706, 508, 312, 143]}, "third": {"300 K": [600, 403, 217, 103], "600 K": [735, 537, 343, 167], "900 K": [796, 598, 400, 207]}}, "conductivity_over_relaxation_time_1e18_per_ohm_m_s": {"300 K": [0.027, 0.27, 2.7, 22], "600 K": [0.024, 0.24, 2.4, 20], "900 K": [0.021, 0.21, 2.0, 17]}, "conductivity_over_relaxation_time_by_axis_1e18_per_ohm_m_s": {"best conducting": {"300 K": [0.055, 0.55, 5.4, 47], "600 K": [0.05, 0.5, 4.9, 42], "900 K": [0.042, 0.42, 4.2, 35]}, "second": {"300 K": [0.024, 0.24, 2.4, 15], "600 K": [0.02, 0.2, 1.9, 13], "900 K": [0.016, 0.16, 1.5, 12]}, "third": {"300 K": [0.0031, 0.031, 0.31, 4.5], "600 K": [0.0038, 0.038, 0.39, 5.0], "900 K": [0.0046, 0.046, 0.47, 5.3]}}, "fermi_level_below_the_valence_band_top_eV": {"300 K": [-0.11, -0.05, 0.02, 0.17], "600 K": [-0.28, -0.16, -0.04, 0.14], "900 K": [-0.47, -0.29, -0.11, 0.11]}, "conductivity_mass_in_electron_masses": {"300 K": [1.0, 1.0, 1.0, 1.3], "600 K": [1.2, 1.2, 1.2, 1.4], "900 K": [1.4, 1.4, 1.4, 1.6]}, "seebeck_mass_in_electron_masses": {"300 K": [2.1, 2.1, 2.0, 1.8], "600 K": [1.9, 1.9, 1.9, 1.9], "900 K": [1.9, 1.9, 1.9, 1.9]}, "highest_power_factor_over_relaxation_time_1e10_W_per_m_K2_s": {"300 K": 11, "600 K": 24, "900 K": 35}, "doping_at_that_power_factor_per_cm3": {"300 K": 2e+20, "600 K": 4e+20, "900 K": 7e+20}, "seebeck_coefficient_at_that_power_factor_microvolt_per_K": {"300 K": 164, "600 K": 158, "900 K": 168}, "gap_of_these_bands_eV": 1.85}, "ground_state": {"method": "r²SCAN", "program": "dft", "energy_above_hull_meV_per_atom": 25, "magnetic_order": "none"}, "notes_on_the_results": {"notes": ["The bands are r²SCAN's, corrected by a fit to HSE06's own levels at 42 k-points. Near the edges the fit misses a point that is left out of it by about 2 meV, on average.", "The bands have a gap of 1.85 eV, against a gap of 1.21 eV in r²SCAN with spin–orbit coupling.", "Within 0.3 eV of their top, the valence bands have maxima at a point near k = (0.92, 0, −0.24) (2 valleys, in one spin–orbit branch), at the zone-boundary point k = (0, 1, 0) (one valley, in one spin–orbit branch, 0.02 eV lower), at Γ (one valley, 0.15 eV lower) and at Γ (one valley, in one spin–orbit branch, 0.26 eV lower). Here k is in the reciprocal axes of the conventional cell. Valleys with a barrier of under 15 meV between them count as one. Where the coupling parts the spins, a valley that is named for a point may lie beside it."], "on_the_method": {"known_error": "In our only tests with gaps over 1 eV in r²SCAN, on three oxides and TiCoSb, whose gaps reach 2.2 eV, it fell short of all 14 measured coefficients, typically by a third."}}, "run_times": {"this_property": ["r²SCAN+SOC single point with band energies, 7 runs (8 atoms, 60 k-points): from 11 s (bands at 10 k-points) to 39 s (bands at 121 k-points) on 16 vCPUs (AMD EPYC), summing to 2.8 min.", "Gaussian-process model of a hybrid's correction to the bands, 3 runs: 1 to 2 s each on 4 vCPUs (AMD EPYC), summing to 5 s.", "HSE06+SOC single point with band energies, 2 runs (8 atoms, 3×3×3 k-mesh, light settings): 2.0 min (bands at 14 k-points) and 3.2 min (bands at 18 k-points) on 16 vCPUs (AMD EPYC).", "BoltzTraP2, band interpolation and Boltzmann transport (8 atoms, 8 bands, 348 irreducible k-points): 21 s on 4 vCPUs (AMD EPYC).", "BoltzTraP2, band interpolation and search for valleys (8 atoms, 8 bands, 348 irreducible k-points): 17 s on 4 vCPUs (AMD EPYC).", "Together these used 2.2 vCPU-hours."]}}